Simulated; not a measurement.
{"formula": "C9H9N3O2S2", "space_group": "P-1", "property": "refractive index and optical absorption", "method": {"name": "r²SCAN+rVV10 by independent particles, moved to HSE06's gap, without excitons, local fields, phonons or spin–orbit coupling", "program": "dft", "known_error": "In our tests on three crystals of molecules or rare-gas atoms the refractive index was 6 to 9% too high, partly because their relaxed cells are denser than the measured ones."}, "notes": ["Local fields, which are strong in a molecule or a molecular ion, would lower the index most along its bonds, and can halve the birefringence, though they hardly changed a carbonate's.", "The onsets rest on HSE06's gap, which is too narrow in such crystals, and leave out excitons, which lower a real edge and so take back much of that error, or reverse it. In our two tests, that gap lay 0.3 and 0.4 eV above the measured edge of absorption.", "Coordinates of k are in the reciprocal axes of the conventional cell.", "The remaining notes are on the crystal's structure and ground state.", "In a crystal of molecules, the gap in r²SCAN+rVV10 was typically 35 to 45% narrower than by G₀W₀ in our tests."], "values": {"refractive_index_at_long_wavelengths": 1.81, "electronic_permittivity": 3.29, "refractive_index_at_589_nm": 1.86, "refractive_index_at_589_nm_by_polarisation": {"at 34° from b": 1.72, "at 44° from c": 1.83, "at 39° from a": 2.02}, "birefringence_at_long_wavelengths": 0.263, "birefringence_at_589_nm": 0.297, "abbe_number": 24, "onset_of_direct_absorption_at_1_per_μm_eV": 4.38, "onset_above_band_gap_eV": 0.08, "onset_of_direct_absorption_at_10_per_μm_eV": 4.51, "direct_absorption_at_589_nm_per_μm": 0, "efficiency_of_an_ideal_solar_cell_0.5_μm_thick_by_direct_absorption_percent": 0.0}, "structure": {"cell": {"a": 6.441, "b": 7.673, "c": 11.076, "alpha": 74.91, "beta": 85.05, "gamma": 74.43}, "sites": [["C", "2i", 0.0299, 0.3349, 0.3774], ["C", "2i", 0.1075, 0.2305, 0.9755], ["C", "2i", 0.1515, 0.6844, 0.6871], ["C", "2i", 0.1999, 0.1669, 0.8718], ["C", "2i", 0.2259, 0.2955, 0.0453], ["C", "2i", 0.323, 0.3009, 0.5146], ["C", "2i", 0.4126, 0.1716, 0.8389], ["C", "2i", 0.4677, 0.7625, 0.0926], ["C", "2i", 0.4384, 0.2975, 0.012], ["H", "2i", 0.0568, 0.7735, -0.0038], ["H", "2i", 0.1006, 0.8056, 0.7269], ["H", "2i", 0.1092, 0.1143, 0.8176], ["H", "2i", 0.2079, 0.5581, 0.761], ["H", "2i", 0.1544, 0.3424, 0.1271], ["H", "2i", 0.2841, 0.7069, 0.6218], ["H", "2i", 0.3029, 0.7617, 0.1211], ["H", "2i", 0.3581, 0.5575, 0.4059], ["H", "2i", 0.4685, 0.657, 0.9309], ["O", "2i", 0.232, 0.9477, 0.2765], ["O", "2i", 0.4465, 0.947, 0.6932], ["N", "2i", 0.1165, 0.4742, 0.3414], ["N", "2i", 0.2788, 0.4531, 0.4185], ["N", "2i", 0.4797, 0.2749, 0.5914], ["S", "2i", 0.1455, 0.1667, 0.51], ["S", "2i", 0.4613, 0.9075, 0.2917]], "relaxed_in": "r²SCAN+rVV10", "starting_structure": "a measured one from the Crystallography Open Database"}, "ground_state": {"method": "r²SCAN+rVV10", "program": "dft", "energy_above_hull_meV_per_atom": 266, "magnetic_order": "none"}, "notes_on_the_results": {"notes": ["Every transition is moved up by 0.83 eV, which makes the least direct gap 4.36 eV, as in HSE06. The band gap in HSE06 is 4.30 eV, and without phonons nothing is absorbed between the two.", "The transition across r²SCAN+rVV10's least direct gap, at the zone-boundary point k = (0.5, 0.5, 0), is forbidden or nearly so: its Kane energy 2|p|²/m is under 0.01 eV. The first transition at that point whose mean Kane energy is 1 eV or more lies 0.26 eV higher.", "Some polarisation reaches 1 per μm at 4.36 eV, and at 4.74 eV all of them do, a spread of 0.38 eV. The first polarisation lies at 23° from c and the last at 36° from b, 87° apart.", "Up to 11 eV, the mean ε₂, smoothed by 0.1 eV, has peaks of 2.5 at 4.7 eV, 3.2 at 5.6 eV, 4.0 at 6.2 eV and 1.8 at 7.5 eV.", "The remaining notes are on the crystal's structure and ground state.", "Its volume ends 7% smaller than in the measured structure from which it began. The calculation leaves out thermal and zero-point expansion."]}, "run_times": {"this_property": ["HSE06 single point with band energies (50 atoms, 12 k-points, bands at 6 k-points): 23 s on 16 vCPUs (AMD EPYC).", "r²SCAN+rVV10 single point with independent-particle optics (50 atoms, 40 k-points, 207 bands, k·p interpolation between the k-points): 35 s on 16 vCPUs (AMD EPYC).", "r²SCAN+rVV10 single point with independent-particle optics (50 atoms, 40 k-points, 1 k-point for the optics, 76 empty bands): 31 s on 16 vCPUs (AMD EPYC).", "Together these used 24 vCPU-minutes."]}}